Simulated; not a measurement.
{"series": "Core levels of the products of the adsorption of SF4 on the metals, nitrides and oxides that meet in selective deposition", "what_changes": "the surface", "about": "These values are gathered from the members' own records, and the series may have further members that aren't given here. A pair of members is compared in the methods that have both. The methods disagree on it if two put it in opposite orders, each by more than any stated margin, and it's otherwise too close to tell if one is within that margin. Signs are counted likewise. A percentage is null where the mean size is within the margin. Agreement between methods doesn't show that they're right.", "quantities": [{"quantity": "S 2p3/2 binding energy from the Fermi level, in eV", "methods_and_checks": ["Plane-wave PAW DFT in VASP 6.6.1, as the difference of total energies with and without a core hole, corrected on a surface for the hole's periodic images. Each functional takes the same structure, which r²SCAN+rVV10 in our DFT code relaxed, mostly from a learned potential's proposal. Each element's binding energies are tied to one measured line, so the functionals' agreement on their size shows little, and it's their changes between members that test them. The runs have a frozen core, and on our test molecules r²SCAN's 2p shifts of Al, Si, P and S were on average 6 to 7% larger than all-electron PySCF's, by up to 0.6 eV, and some metals' were off by as large a share or more. A small shift whose initial- and final-state parts nearly cancel can be off by a larger one. A member with unlike atoms of an element gives the sort that its note names. Unless the quantity names an element, that atom can be of another element from one member to the next, as the one that binds comes first. Outside metals each face has its own zero, its vacuum level, so a change of binding energy between faces includes that of their potentials, and spectra wouldn't show it as it stands. Members can differ in their site and coverage, and their own records have the known errors."], "members": [{"member": "bare Co(0001)", "note": "2p3/2 of S in F2S, bonded to 2 F, and to 3 Co of the surface; its sort is unchecked against measurements", "r²SCAN": 164.56, "RPBE": 164.58, "PBEsol": 164.64}, {"member": "bare Ru(0001)", "note": "2p3/2 of S in F3S, bonded to 3 F, and to 2 Ru of the surface; its sort is unchecked against measurements", "r²SCAN": 166.02, "RPBE": 165.93, "PBEsol": 165.94}, {"member": "Ru(0001), with a quarter layer of O in hcp hollows (2×2)", "note": "2p3/2 of S in F3S, bonded to 3 F, and to Ru of the surface; its sort is unchecked against measurements", "r²SCAN": 167.16, "RPBE": 166.98, "PBEsol": 166.97}, {"member": "bare Mo(110)", "note": "2p3/2 of S, bonded to 4 Mo of the surface; its sort is unchecked against measurements", "r²SCAN": 161.57, "RPBE": 161.68, "PBEsol": 161.78}, {"member": "bare W(110)", "note": "2p3/2 of S, bonded to 4 W of the surface; its sort is unchecked against measurements", "r²SCAN": 161.9, "RPBE": 161.98, "PBEsol": 162.06}, {"member": "bare TiN(100)", "note": "2p3/2 of S in FS, bonded to F, and to 2 Ti of the surface; its sort is unchecked against measurements", "r²SCAN": 162.71, "RPBE": 162.66, "PBEsol": 162.73}], "agreement": {"margin": 0.1, "all methods": {"on_each_member's_sign": {"agree": 6, "disagree": 0}, "on_each_pair's_order": {"agree": 15, "disagree": 0}}, "RPBE against r²SCAN": {"on_each_member's_sign": {"agree": 6, "disagree": 0}, "on_each_pair's_order": {"agree": 15, "disagree": 0}, "mean_difference": -0.0183, "mean_absolute_difference_as_percent_of_the_mean_size": 0.1, "mean_absolute_difference_in_changes_between_members_as_percent_of_their_mean_size": 4.8}, "PBEsol against r²SCAN": {"on_each_member's_sign": {"agree": 6, "disagree": 0}, "on_each_pair's_order": {"agree": 15, "disagree": 0}, "mean_difference": 0.0333, "mean_absolute_difference_as_percent_of_the_mean_size": 0.1, "mean_absolute_difference_in_changes_between_members_as_percent_of_their_mean_size": 6.6}}}, {"quantity": "shift from free SF4's S bonded to 4 F, in eV", "methods_and_checks": ["Plane-wave PAW DFT in VASP 6.6.1, as the difference of total energies with and without a core hole, corrected on a surface for the hole's periodic images. Each functional takes the same structure, which r²SCAN+rVV10 in our DFT code relaxed, mostly from a learned potential's proposal. Each element's binding energies are tied to one measured line, so the functionals' agreement on their size shows little, and it's their changes between members that test them. The runs have a frozen core, and on our test molecules r²SCAN's 2p shifts of Al, Si, P and S were on average 6 to 7% larger than all-electron PySCF's, by up to 0.6 eV, and some metals' were off by as large a share or more. A small shift whose initial- and final-state parts nearly cancel can be off by a larger one. A member with unlike atoms of an element gives the sort that its note names. Unless the quantity names an element, that atom can be of another element from one member to the next, as the one that binds comes first. Outside metals each face has its own zero, its vacuum level, so a change of binding energy between faces includes that of their potentials, and spectra wouldn't show it as it stands. Members can differ in their site and coverage, and their own records have the known errors."], "members": [{"member": "bare Co(0001)", "note": "2p3/2 of S in F2S, bonded to 2 F, and to 3 Co of the surface; counted from free SF4's S bonded to 4 F; its sort is unchecked against measurements", "r²SCAN": -7.83, "RPBE": -7.63, "PBEsol": -7.31}, {"member": "bare Ru(0001)", "note": "2p3/2 of S in F3S, bonded to 3 F, and to 2 Ru of the surface; counted from free SF4's S bonded to 4 F; its sort is unchecked against measurements", "r²SCAN": -6.33, "RPBE": -6.19, "PBEsol": -5.93}, {"member": "Ru(0001), with a quarter layer of O in hcp hollows (2×2)", "note": "2p3/2 of S in F3S, bonded to 3 F, and to Ru of the surface; counted from free SF4's S bonded to 4 F; its sort is unchecked against measurements", "r²SCAN": -5.04, "RPBE": -4.99, "PBEsol": -4.77}, {"member": "bare Mo(110)", "note": "2p3/2 of S, bonded to 4 Mo of the surface; counted from free SF4's S bonded to 4 F; its sort is unchecked against measurements", "r²SCAN": -11.2, "RPBE": -10.87, "PBEsol": -10.53}, {"member": "bare W(110)", "note": "2p3/2 of S, bonded to 4 W of the surface; counted from free SF4's S bonded to 4 F; its sort is unchecked against measurements", "r²SCAN": -10.59, "RPBE": -10.33, "PBEsol": -10.08}, {"member": "bare TiN(100)", "note": "2p3/2 of S in FS, bonded to F, and to 2 Ti of the surface; counted from free SF4's S bonded to 4 F; its sort is unchecked against measurements", "r²SCAN": -11.99, "RPBE": -11.7, "PBEsol": -11.41}, {"member": "Si(100)-(2×1), with one H on each dimer atom", "note": "2p3/2 of S in F2S, bonded to 2 F, and to 2 Si of the surface; counted from free SF4's S bonded to 4 F; its own record has a doubt; its sort is unchecked against measurements. Its energy was slow to settle, probably as electrons drifted into a level that the hole pulls down, so every functional's value may include some or all of that transfer.", "r²SCAN": -8.37, "HSE06": -8.56, "PBEsol": -8.14}, {"member": "hydroxylated monoclinic HfO₂(-111), with 2.3 terminal OH and 2.3 bridging OH per nm²", "note": "2p3/2 of S in F3S, bonded to 3 F, and to O of the surface; counted from free SF4's S bonded to 4 F; its own record has a doubt; its sort is unchecked against measurements. Its energy was slow to settle, probably as electrons drifted into a level that the hole pulls down, so every functional's value may include some or all of that transfer.", "r²SCAN": -3.13, "HSE06": -3.03, "PBEsol": -3.14}, {"member": "α-cristobalite SiO₂(101) with 2.4 OSiMe₃ and 2.4 OH per nm²", "note": "2p3/2 of S in F3S, bonded to 3 F, and to C of the surface; counted from free SF4's S bonded to 4 F; its sort is unchecked against measurements", "r²SCAN": -4.06, "HSE06": -4.14, "PBEsol": -3.95}], "agreement": {"margin": 0.1, "all methods": {"on_each_member's_sign": {"agree": 9, "disagree": 0}, "on_each_pair's_order": {"agree": 36, "disagree": 0}}, "PBEsol against r²SCAN": {"on_each_member's_sign": {"agree": 9, "disagree": 0}, "on_each_pair's_order": {"agree": 36, "disagree": 0}, "mean_difference": 0.364, "mean_absolute_difference_as_percent_of_the_mean_size": 4.8, "mean_absolute_difference_in_changes_between_members_as_percent_of_their_mean_size": 7.1}, "RPBE against r²SCAN": {"on_each_member's_sign": {"agree": 6, "disagree": 0}, "on_each_pair's_order": {"agree": 15, "disagree": 0}, "mean_difference": 0.212, "mean_absolute_difference_as_percent_of_the_mean_size": 2.4, "mean_absolute_difference_in_changes_between_members_as_percent_of_their_mean_size": 3.7}, "HSE06 against r²SCAN": {"on_each_member's_sign": {"agree": 3, "disagree": 0}, "on_each_pair's_order": {"agree": 3, "disagree": 0}, "mean_difference": -0.0567, "mean_absolute_difference_as_percent_of_the_mean_size": 2.4, "mean_absolute_difference_in_changes_between_members_as_percent_of_their_mean_size": 5.5}}}, {"quantity": "F 1s binding energy from the Fermi level, in eV", "methods_and_checks": ["Plane-wave PAW DFT in VASP 6.6.1, as the difference of total energies with and without a core hole, corrected on a surface for the hole's periodic images. Each functional takes the same structure, which r²SCAN+rVV10 in our DFT code relaxed, mostly from a learned potential's proposal. Each element's binding energies are tied to one measured line, so the functionals' agreement on their size shows little, and it's their changes between members that test them. The runs have a frozen core, and on our test molecules r²SCAN's 2p shifts of Al, Si, P and S were on average 6 to 7% larger than all-electron PySCF's, by up to 0.6 eV, and some metals' were off by as large a share or more. A small shift whose initial- and final-state parts nearly cancel can be off by a larger one. A member with unlike atoms of an element gives the sort that its note names. Unless the quantity names an element, that atom can be of another element from one member to the next, as the one that binds comes first. Outside metals each face has its own zero, its vacuum level, so a change of binding energy between faces includes that of their potentials, and spectra wouldn't show it as it stands. Members can differ in their site and coverage, and their own records have the known errors."], "members": [{"member": "bare Co(0001)", "note": "1s of F, bonded to 3 Co of the surface; its sort is unchecked against measurements", "r²SCAN": 683.76, "RPBE": 683.75, "PBEsol": 683.84}, {"member": "bare Ru(0001)", "note": "1s of F, bonded to 3 Ru of the surface; its sort is unchecked against measurements", "r²SCAN": 683.09, "RPBE": 683.12, "PBEsol": 683.25}, {"member": "Ru(0001), with a quarter layer of O in hcp hollows (2×2)", "note": "1s of F, bonded to 3 Ru of the surface; its sort is unchecked against measurements", "r²SCAN": 683.02, "RPBE": 683.04, "PBEsol": 683.17}, {"member": "bare Mo(110)", "note": "1s of F, bonded to 3 Mo of the surface; its sort is unchecked against measurements", "r²SCAN": 684.71, "RPBE": 684.64, "PBEsol": 684.77}, {"member": "bare W(110)", "note": "1s of F, bonded to 3 W of the surface; its sort is unchecked against measurements", "r²SCAN": 684.94, "RPBE": 684.9, "PBEsol": 685.01}, {"member": "bare TiN(100)", "note": "1s of F, bonded to Ti of the surface; its sort is unchecked against measurements", "r²SCAN": 683.88, "RPBE": 683.81, "PBEsol": 683.85}], "agreement": {"margin": 0.1, "all methods": {"on_each_member's_sign": {"agree": 6, "disagree": 0}, "on_each_pair's_order": {"agree": 13, "disagree": 0, "too_close_to_tell": 2}}, "RPBE against r²SCAN": {"on_each_member's_sign": {"agree": 6, "disagree": 0}, "on_each_pair's_order": {"agree": 13, "disagree": 0, "too_close_to_tell": 2}, "mean_difference": -0.0233, "mean_absolute_difference_as_percent_of_the_mean_size": 0.0, "mean_absolute_difference_in_changes_between_members_as_percent_of_their_mean_size": 5.5}, "PBEsol against r²SCAN": {"on_each_member's_sign": {"agree": 6, "disagree": 0}, "on_each_pair's_order": {"agree": 13, "disagree": 0, "too_close_to_tell": 2}, "mean_difference": 0.0817, "mean_absolute_difference_as_percent_of_the_mean_size": 0.0, "mean_absolute_difference_in_changes_between_members_as_percent_of_their_mean_size": 8.4}}}, {"quantity": "shift from free SF4's F bonded to S, in eV", "methods_and_checks": ["Plane-wave PAW DFT in VASP 6.6.1, as the difference of total energies with and without a core hole, corrected on a surface for the hole's periodic images. Each functional takes the same structure, which r²SCAN+rVV10 in our DFT code relaxed, mostly from a learned potential's proposal. Each element's binding energies are tied to one measured line, so the functionals' agreement on their size shows little, and it's their changes between members that test them. The runs have a frozen core, and on our test molecules r²SCAN's 2p shifts of Al, Si, P and S were on average 6 to 7% larger than all-electron PySCF's, by up to 0.6 eV, and some metals' were off by as large a share or more. A small shift whose initial- and final-state parts nearly cancel can be off by a larger one. A member with unlike atoms of an element gives the sort that its note names. Unless the quantity names an element, that atom can be of another element from one member to the next, as the one that binds comes first. Outside metals each face has its own zero, its vacuum level, so a change of binding energy between faces includes that of their potentials, and spectra wouldn't show it as it stands. Members can differ in their site and coverage, and their own records have the known errors."], "members": [{"member": "bare Co(0001)", "note": "1s of F, bonded to 3 Co of the surface; counted from free SF4's F bonded to S (the mean of 4 such atoms, at 693.94 eV in r²SCAN, which lie from 692.80 to 695.08); its sort is unchecked against measurements", "r²SCAN": -5.16, "RPBE": -5.18, "PBEsol": -4.94}, {"member": "bare Ru(0001)", "note": "1s of F, bonded to 3 Ru of the surface; counted from free SF4's F bonded to S (the mean of 4 such atoms, at 693.94 eV in r²SCAN, which lie from 692.80 to 695.08); its sort is unchecked against measurements", "r²SCAN": -5.8, "RPBE": -5.72, "PBEsol": -5.47}, {"member": "Ru(0001), with a quarter layer of O in hcp hollows (2×2)", "note": "1s of F, bonded to 3 Ru of the surface; counted from free SF4's F bonded to S (the mean of 4 such atoms, at 693.94 eV in r²SCAN, which lie from 692.80 to 695.08); its sort is unchecked against measurements", "r²SCAN": -5.7, "RPBE": -5.64, "PBEsol": -5.41}, {"member": "bare Mo(110)", "note": "1s of F, bonded to 3 Mo of the surface; counted from free SF4's F bonded to S (the mean of 4 such atoms, at 693.94 eV in r²SCAN, which lie from 692.80 to 695.08); its sort is unchecked against measurements", "r²SCAN": -4.6, "RPBE": -4.62, "PBEsol": -4.37}, {"member": "bare W(110)", "note": "1s of F, bonded to 3 W of the surface; counted from free SF4's F bonded to S (the mean of 4 such atoms, at 693.94 eV in r²SCAN, which lie from 692.80 to 695.08); its sort is unchecked against measurements", "r²SCAN": -4.08, "RPBE": -4.13, "PBEsol": -3.96}, {"member": "bare TiN(100)", "note": "1s of F, bonded to Ti of the surface; counted from free SF4's F bonded to S (the mean of 4 such atoms, at 693.94 eV in r²SCAN, which lie from 692.80 to 695.08); its sort is unchecked against measurements", "r²SCAN": -7.35, "RPBE": -7.27, "PBEsol": -7.13}, {"member": "Si(100)-(2×1), with one H on each dimer atom", "note": "1s of F, bonded to Si of the surface; counted from free SF4's F bonded to S (the mean of 4 such atoms, at 693.94 eV in r²SCAN, which lie from 692.80 to 695.08); its sort is unchecked against measurements", "r²SCAN": -3.71, "HSE06": -3.8, "PBEsol": -3.7}, {"member": "hydroxylated monoclinic HfO₂(-111), with 2.3 terminal OH and 2.3 bridging OH per nm²", "note": "1s of F, bonded to Hf of the surface; counted from free SF4's F bonded to S (the mean of 4 such atoms, at 693.94 eV in r²SCAN, which lie from 692.80 to 695.08); its sort is unchecked against measurements", "r²SCAN": -5.11, "HSE06": -5.18, "PBEsol": -5.02}, {"member": "α-cristobalite SiO₂(101) with 2.4 OSiMe₃ and 2.4 OH per nm²", "note": "1s of F, bonded to Si of the surface; counted from free SF4's F bonded to S (the mean of 4 such atoms, at 693.94 eV in r²SCAN, which lie from 692.80 to 695.08); its sort is unchecked against measurements", "r²SCAN": -2.83, "HSE06": -2.92, "PBEsol": -2.88}], "agreement": {"margin": 0.1, "all methods": {"on_each_member's_sign": {"agree": 9, "disagree": 0}, "on_each_pair's_order": {"agree": 34, "disagree": 0, "too_close_to_tell": 2}}, "PBEsol against r²SCAN": {"on_each_member's_sign": {"agree": 9, "disagree": 0}, "on_each_pair's_order": {"agree": 34, "disagree": 0, "too_close_to_tell": 2}, "mean_difference": 0.162, "mean_absolute_difference_as_percent_of_the_mean_size": 3.5, "mean_absolute_difference_in_changes_between_members_as_percent_of_their_mean_size": 9.7}, "RPBE against r²SCAN": {"on_each_member's_sign": {"agree": 6, "disagree": 0}, "on_each_pair's_order": {"agree": 14, "disagree": 0, "too_close_to_tell": 1}, "mean_difference": 0.0217, "mean_absolute_difference_as_percent_of_the_mean_size": 0.9, "mean_absolute_difference_in_changes_between_members_as_percent_of_their_mean_size": 5.0}, "HSE06 against r²SCAN": {"on_each_member's_sign": {"agree": 3, "disagree": 0}, "on_each_pair's_order": {"agree": 3, "disagree": 0}, "mean_difference": -0.0833, "mean_absolute_difference_as_percent_of_the_mean_size": 2.1, "mean_absolute_difference_in_changes_between_members_as_percent_of_their_mean_size": 0.9}}}, {"quantity": "shift from the substrate's own line, of a surface atom that the species has changed, in eV", "methods_and_checks": ["Plane-wave PAW DFT in VASP 6.6.1, as the difference of total energies with and without a core hole, corrected on a surface for the hole's periodic images. Each functional takes the same structure, which r²SCAN+rVV10 in our DFT code relaxed, mostly from a learned potential's proposal. Each element's binding energies are tied to one measured line, so the functionals' agreement on their size shows little, and it's their changes between members that test them. The runs have a frozen core, and on our test molecules r²SCAN's 2p shifts of Al, Si, P and S were on average 6 to 7% larger than all-electron PySCF's, by up to 0.6 eV, and some metals' were off by as large a share or more. A small shift whose initial- and final-state parts nearly cancel can be off by a larger one. A member with unlike atoms of an element gives the sort that its note names. Unless the quantity names an element, that atom can be of another element from one member to the next, as the one that binds comes first. Outside metals each face has its own zero, its vacuum level, so a change of binding energy between faces includes that of their potentials, and spectra wouldn't show it as it stands. Members can differ in their site and coverage, and their own records have the known errors."], "members": [{"member": "bare Co(0001)", "note": "2p3/2 of surface Co bonded to 9 Co, and to F of the species; its own record has a doubt; its sort is unchecked against measurements", "r²SCAN": -0.05, "RPBE": -0.15, "PBEsol": -0.17}, {"member": "bare Ru(0001)", "note": "3d5/2 of surface Ru bonded to 9 Ru, and to S of the species; its sort is unchecked against measurements", "r²SCAN": -0.3, "RPBE": -0.29, "PBEsol": -0.29}, {"member": "Ru(0001), with a quarter layer of O in hcp hollows (2×2)", "note": "3d5/2 of surface Ru bonded to 9 Ru, and to S of the species; its sort is unchecked against measurements", "r²SCAN": -0.05, "RPBE": -0.06, "PBEsol": -0.08}, {"member": "bare Mo(110)", "note": "3d5/2 of surface Mo bonded to 10 Mo, and to 2 F of the species; its sort is unchecked against measurements", "r²SCAN": 0.03, "RPBE": 0.0, "PBEsol": 0.02}, {"member": "bare W(110)", "note": "4f7/2 of surface W bonded to 10 W, and to 2 F of the species; its sort is unchecked against measurements", "r²SCAN": 0.13, "RPBE": 0.12, "PBEsol": 0.13}, {"member": "bare TiN(100)", "note": "2p3/2 of surface Ti bonded to 5 N, and to F of the species; its sort is unchecked against measurements", "r²SCAN": 1.0, "RPBE": 0.89, "PBEsol": 0.87}, {"member": "Si(100)-(2×1), with one H on each dimer atom", "note": "2p3/2 of surface Si bonded to 2 Si, and to 2 F of the species; its sort is unchecked against measurements", "r²SCAN": 2.29, "HSE06": 2.31, "PBEsol": 2.07}, {"member": "hydroxylated monoclinic HfO₂(-111), with 2.3 terminal OH and 2.3 bridging OH per nm²", "note": "4f7/2 of surface Hf bonded to 6 O, and to F of the species; its sort is unchecked against measurements", "r²SCAN": 0.05, "HSE06": 0.06, "PBEsol": 0.05}, {"member": "α-cristobalite SiO₂(101) with 2.4 OSiMe₃ and 2.4 OH per nm²", "note": "2p3/2 of surface Si bonded to O and 2 C, and to F of the species; its sort is unchecked against measurements", "r²SCAN": -1.03, "HSE06": -1.03, "PBEsol": -0.92}], "agreement": {"margin": 0.1, "all methods": {"on_each_member's_sign": {"agree": 5, "disagree": 0, "too_close_to_tell": 4}, "on_each_pair's_order": {"agree": 28, "disagree": 0, "too_close_to_tell": 8}}, "PBEsol against r²SCAN": {"on_each_member's_sign": {"agree": 5, "disagree": 0, "too_close_to_tell": 4}, "on_each_pair's_order": {"agree": 28, "disagree": 0, "too_close_to_tell": 8}, "mean_difference": -0.0433, "mean_absolute_difference_as_percent_of_the_mean_size": 12.8, "mean_absolute_difference_in_changes_between_members_as_percent_of_their_mean_size": 11.4}, "RPBE against r²SCAN": {"on_each_member's_sign": {"agree": 3, "disagree": 0, "too_close_to_tell": 3}, "on_each_pair's_order": {"agree": 11, "disagree": 0, "too_close_to_tell": 4}, "mean_difference": -0.0417, "mean_absolute_difference_as_percent_of_the_mean_size": 17.3, "mean_absolute_difference_in_changes_between_members_as_percent_of_their_mean_size": 12.5}, "HSE06 against r²SCAN": {"on_each_member's_sign": {"agree": 2, "disagree": 0, "too_close_to_tell": 1}, "on_each_pair's_order": {"agree": 3, "disagree": 0}, "mean_difference": 0.01, "mean_absolute_difference_as_percent_of_the_mean_size": 0.9, "mean_absolute_difference_in_changes_between_members_as_percent_of_their_mean_size": 0.6}}}, {"quantity": "S 2p3/2 binding energy from the clean face's vacuum level, in eV", "methods_and_checks": ["Plane-wave PAW DFT in VASP 6.6.1, as the difference of total energies with and without a core hole, corrected on a surface for the hole's periodic images. Each functional takes the same structure, which r²SCAN+rVV10 in our DFT code relaxed, mostly from a learned potential's proposal. Each element's binding energies are tied to one measured line, so the functionals' agreement on their size shows little, and it's their changes between members that test them. The runs have a frozen core, and on our test molecules r²SCAN's 2p shifts of Al, Si, P and S were on average 6 to 7% larger than all-electron PySCF's, by up to 0.6 eV, and some metals' were off by as large a share or more. A small shift whose initial- and final-state parts nearly cancel can be off by a larger one. A member with unlike atoms of an element gives the sort that its note names. Unless the quantity names an element, that atom can be of another element from one member to the next, as the one that binds comes first. Outside metals each face has its own zero, its vacuum level, so a change of binding energy between faces includes that of their potentials, and spectra wouldn't show it as it stands. Members can differ in their site and coverage, and their own records have the known errors."], "members": [{"member": "Si(100)-(2×1), with one H on each dimer atom", "note": "2p3/2 of S in F2S, bonded to 2 F, and to 2 Si of the surface; its own record has a doubt; its sort is unchecked against measurements. Its energy was slow to settle, probably as electrons drifted into a level that the hole pulls down, so every functional's value may include some or all of that transfer.", "r²SCAN": 169.04, "HSE06": 169.2, "PBEsol": 168.91}, {"member": "hydroxylated monoclinic HfO₂(-111), with 2.3 terminal OH and 2.3 bridging OH per nm²", "note": "2p3/2 of S in F3S, bonded to 3 F, and to O of the surface; its own record has a doubt; its sort is unchecked against measurements. Its energy was slow to settle, probably as electrons drifted into a level that the hole pulls down, so every functional's value may include some or all of that transfer.", "r²SCAN": 174.27, "HSE06": 174.72, "PBEsol": 173.91}, {"member": "α-cristobalite SiO₂(101) with 2.4 OSiMe₃ and 2.4 OH per nm²", "note": "2p3/2 of S in F3S, bonded to 3 F, and to C of the surface; its sort is unchecked against measurements", "r²SCAN": 173.34, "HSE06": 173.62, "PBEsol": 173.1}], "agreement": {"margin": 0.1, "all methods": {"on_each_member's_sign": {"agree": 3, "disagree": 0}, "on_each_pair's_order": {"agree": 3, "disagree": 0}}, "HSE06 against r²SCAN": {"on_each_member's_sign": {"agree": 3, "disagree": 0}, "on_each_pair's_order": {"agree": 3, "disagree": 0}, "mean_difference": 0.297, "mean_absolute_difference_as_percent_of_the_mean_size": 0.2, "mean_absolute_difference_in_changes_between_members_as_percent_of_their_mean_size": 5.5}, "PBEsol against r²SCAN": {"on_each_member's_sign": {"agree": 3, "disagree": 0}, "on_each_pair's_order": {"agree": 3, "disagree": 0}, "mean_difference": -0.243, "mean_absolute_difference_as_percent_of_the_mean_size": 0.1, "mean_absolute_difference_in_changes_between_members_as_percent_of_their_mean_size": 4.4}}}, {"quantity": "F 1s binding energy from the clean face's vacuum level, in eV", "methods_and_checks": ["Plane-wave PAW DFT in VASP 6.6.1, as the difference of total energies with and without a core hole, corrected on a surface for the hole's periodic images. Each functional takes the same structure, which r²SCAN+rVV10 in our DFT code relaxed, mostly from a learned potential's proposal. Each element's binding energies are tied to one measured line, so the functionals' agreement on their size shows little, and it's their changes between members that test them. The runs have a frozen core, and on our test molecules r²SCAN's 2p shifts of Al, Si, P and S were on average 6 to 7% larger than all-electron PySCF's, by up to 0.6 eV, and some metals' were off by as large a share or more. A small shift whose initial- and final-state parts nearly cancel can be off by a larger one. A member with unlike atoms of an element gives the sort that its note names. Unless the quantity names an element, that atom can be of another element from one member to the next, as the one that binds comes first. Outside metals each face has its own zero, its vacuum level, so a change of binding energy between faces includes that of their potentials, and spectra wouldn't show it as it stands. Members can differ in their site and coverage, and their own records have the known errors."], "members": [{"member": "Si(100)-(2×1), with one H on each dimer atom", "note": "1s of F, bonded to Si of the surface; its sort is unchecked against measurements", "r²SCAN": 690.23, "HSE06": 690.13, "PBEsol": 690.18}, {"member": "hydroxylated monoclinic HfO₂(-111), with 2.3 terminal OH and 2.3 bridging OH per nm²", "note": "1s of F, bonded to Hf of the surface; its sort is unchecked against measurements", "r²SCAN": 688.83, "HSE06": 688.74, "PBEsol": 688.87}, {"member": "α-cristobalite SiO₂(101) with 2.4 OSiMe₃ and 2.4 OH per nm²", "note": "1s of F, bonded to Si of the surface; its sort is unchecked against measurements", "r²SCAN": 691.1, "HSE06": 691.01, "PBEsol": 691.01}], "agreement": {"margin": 0.1, "all methods": {"on_each_member's_sign": {"agree": 3, "disagree": 0}, "on_each_pair's_order": {"agree": 3, "disagree": 0}}, "HSE06 against r²SCAN": {"on_each_member's_sign": {"agree": 3, "disagree": 0}, "on_each_pair's_order": {"agree": 3, "disagree": 0}, "mean_difference": -0.0933, "mean_absolute_difference_as_percent_of_the_mean_size": 0.0, "mean_absolute_difference_in_changes_between_members_as_percent_of_their_mean_size": 0.4}, "PBEsol against r²SCAN": {"on_each_member's_sign": {"agree": 3, "disagree": 0}, "on_each_pair's_order": {"agree": 3, "disagree": 0}, "mean_difference": -0.0333, "mean_absolute_difference_as_percent_of_the_mean_size": 0.0, "mean_absolute_difference_in_changes_between_members_as_percent_of_their_mean_size": 5.7}}}]}